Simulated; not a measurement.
{"title": "Selective deposition: binding and first reactions of Hf(NEtMe)₄ [tetrakis(ethylmethylamido)hafnium] on TiN(111), with a full layer of F in the places of the next N", "notation": "A star marks what is bound to the surface. NEtMe is ethylmethylamido.", "series": [{"series": "Selective deposition: Hf(NEtMe)₄ [tetrakis(ethylmethylamido)hafnium] on each surface", "what_changes": "the surface"}, {"series": "Selective deposition: each precursor on TiN(111), with a full layer of F in the places of the next N", "what_changes": "the precursor"}], "method": {"slab": "The slab was cut from the bulk crystal, with 7 atomic layers, of which 4 are Ti. The lowest 3 are held at the bulk's places. A held layer of O covers its back. For this record DFT relaxed all but the 48 held atoms of the slab's 108 (Ti₄₈N₃₆O₁₂F₁₂), in a periodic cell of 10.35 by 10.35 Å at 120° (0.93 nm²) that is 32.5 Å high.", "dft": "Plane-wave PAW DFT, with a cutoff of 570 eV (around which the plane waves fade out), a 3×3 mesh of k-points shifted from Γ by 0.5 and 0.5 of a step, Gaussian smearing of 0.2 eV and a dipole correction. Each gas is one molecule in a box, at the same cutoff. Structures were converged on r²SCAN+rVV10's own forces, to 0.03 eV/Å unless a doubt says otherwise, by our optimiser, in which a learned potential only chooses the next point. Each energy is then a single point with a search for lower electronic states, magnetic ones included. The values in optB88-vdW, rev-vdW-DF2 and RPBE are such single points on r²SCAN+rVV10's structures, and not those methods' own minima or saddles. RPBE has no dispersion term, so can put a state that dispersion binds, as it does a large adsorbed molecule, far too high.", "search_for_poses": "Poses of the whole molecule were proposed by the learned potential PET-MAD-S 1.6.0 and another learned potential, from 240 starts and by brief heating. DFT relaxed 7 of the lowest. The bound state is the lowest that stayed whole, of those and of the reactions' own starts, and a lower one may exist.", "search_for_reactions": "The sorts of reaction were chosen by rule, from the molecule's groups and the face's sites. Each was searched with the potential PET-MAD (PET-MAD-S 1.6, learned from r²SCAN without spin), with D3(BJ) added, from many docked starts at a few sites of each kind and from the lowest poses, by climbing from half-made bonds and by driving them. DFT followed the likeliest paths of the likeliest sorts, going by their tops and by how firmly their products are held. A product is its own path's, and a lower one may lie at another site. A saddle has a negative curvature in DFT, and was followed down on both sides. No barrier was searched for between the gas, the bound state and a path's own start. A lower path, or another reaction altogether, may exist.", "warnings": "The optimiser's points go through the program's interface for dynamics, which can warn of a trajectory's energy whenever the search jumps to an unrelated structure. A real change of electronic state at a given structure shows against its single point, and is then listed as a doubt.", "states": "All of these are r²SCAN+rVV10's, unless a key names another method. An atom's number is its place in the cell, and a bonded neighbour is any atom within about 1.3 times the sum of the covalent radii, which at a saddle can be a mere contact. Energies count from the surface before the step, with any arriving gas far away. An imaginary wavenumber is from DFT's curvature along a direction that the optimiser's model gave, so its size is a lower limit. Atoms' moments are Hirshfeld's. Where a molecule has no bound empty level, its LUMO is a state of its box. A d band's centre is taken from 10 eV below the Fermi level to 5 eV above. The dipole is the whole cell's, and is positive where its positive end is on top. Lists of vibrations hold the other atoms still, and so can give a smaller imaginary one. Positions are those of the molecule and the atoms that hold it, with the vacuum along +z."}, "known_errors": ["This method's transition states missed our check against measurements: r²SCAN+rVV10 put 18 of 19, mostly of small molecules on silicon and metals, lower against the gas than experiments do, and was off by 0.38 eV on average (76% of their mean size, or 3.7 decades in a rate at 250 °C), and rev-vdW-DF2 by 0.30 eV (59%). A second check judged r²SCAN+rVV10's mean errors by pass marks that we fixed beforehand. Its measurements are mostly of small molecules, and its desorptions mostly of weakly bound ones, near 200 K. The 55 free-energy barriers to desorption from metals were 22% off, mostly too high, which passes, but is no better than guessing one value for all (rev-vdW-DF2 was 30% off, mostly too low, and misses). Without Au and Ag r²SCAN+rVV10's error is 32%, which would miss. The 31 on bare oxides and graphite were 18% off, which passes (rev-vdW-DF2 was 29% off, and misses). The 20 prefactors of desorption were 1.5 decades off, mostly too high, which only just passes, but is no better than guessing one value for all. The 16 free-energy barriers to a first reaction on metals were 26% off, mostly too low, which misses (rev-vdW-DF2 was 26% off, mostly too low, and misses). The 14 free-energy barriers to a layer's decomposition on metals were 51% off, mostly too high, which misses, and is no better than guessing one value for all (rev-vdW-DF2 was 50% off, and misses). The worst was four times too high, in a perfect layer that left its fragments no free site, and 3 more layers gave no value. The 10 chances that a precursor reacts at a collision were 4.2 decades off, too high in 8, which misses, and is no better than guessing one value for all (rev-vdW-DF2 was 4.0 decades off, too high in 8, and misses). About half of those references are our estimates from the dose that saturates a face, whereas the calculation is for its best site. The 12 chances that H₂ or CH₄ reacts at a collision with a metal were 1.6 decades off, too high in 12, which passes (rev-vdW-DF2 was 1.0 decades off, too high in 10, and passes). The 43 full layers' densities were 27% off, which misses. On metals the outcome was right for 42 of 43 molecules that react on heating, and 18 of 27 that leave whole, which misses. Another 5 of its slowest cases hadn't ended. No rate was checked for a precursor of Mo, Ru or Hf, on a native oxide, or for any precursor on a layer.", "In r²SCAN+rVV10, 39 bound states moved by 0.02 eV on average (1% of the binding), and by 0.2 eV at most. The tops of 34 fastest reactions moved by 0.11 eV (11% of the barrier): four were lower by 0.1 to 0.5 eV, and three were higher, the worst by 0.8 and 1.2 eV. Once a slower reaction's top fell by 0.5 eV, which made it the fastest. Both searches share their potentials and their rules for sites, so they can miss the same path.", "Outside the rates, energies are electronic ones, extrapolated to no smearing, with no zero-point, thermal or entropy terms and no spin–orbit coupling. They hold for this slab and coverage, and the slab's size wasn't varied for this case.", "The face is one ideal slab, without steps, defects or impurities other than any that its description names, and it carries one such molecule in each cell.", "These are calculated steps on ideal slabs, and no forecast of whether or where a film grows, even where the methods agree. A rule that we built on such steps called 22 of 50 published cases of selective deposition rightly (44%), where always saying “no selectivity” gets 25."], "doubts": ["The full, ordered layer is an idealised ending.", "Some of these results are doubtful; see the notes after them."], "binding": {"value": {"quantity": "adsorption energy, which is negative where it binds. With its sign turned it's the barrier to desorption, if none lies in the way of adsorption", "eV": {"r²SCAN+rVV10": -0.98, "optB88-vdW": -1.29, "rev-vdW-DF2": -0.83, "RPBE": 0.62}, "agreement": "The slab's 3 methods with dispersion agree on the sign, and span 0.46 eV, or 47% of r²SCAN+rVV10's value. RPBE, without dispersion, has the opposite sign to r²SCAN+rVV10."}, "relaxed_poses_above_the_lowest_in_r²SCAN+rVV10_eV": "0.00, 0.02, 0.03, 0.04, 0.05, 0.05, 0.10. These are the relaxations' own energies, before any search for a lower magnetic state.", "held_by": "no bond or hydrogen bond, going by distances", "shortest_distances_Å": {"its H to the face's Ti": 3.17}, "states": {"the surface alone": {"bonded_neighbours_Å": {"Ti82": "N69 2.04, N66 2.04, N70 2.04, F90 2.13, F91 2.13, F94 2.13", "F94": "Ti73 2.13, Ti84 2.13, Ti82 2.13"}, "bader_charges_e": {"Ti82": 1.79, "F94": -0.79}, "work_function_eV": 4.31, "d_band_centres_from_the_fermi_level_eV": {"Ti82": 0.55}, "dipole_e_Å": 0.85}, "the free molecule": {"bonded_neighbours_Å": {"Hf109": "N124 2.03, N112 2.04, N148 2.05, N136 2.05", "H153": "C147 1.10"}, "bader_charges_e": {"Hf109": 2.41, "H153": -0.04}, "homo_lumo_gap_eV": {"r²SCAN+rVV10": 4.31}}, "the bound molecule": {"bonded_neighbours_Å": {"Ti82": "N69 2.03, N66 2.04, N70 2.04, F94 2.13, F90 2.13, F91 2.14", "F94": "Ti73 2.12, Ti84 2.13, Ti82 2.13", "Hf109": "N124 2.02, N136 2.03, N148 2.05, N112 2.06", "H153": "C147 1.10"}, "bader_charges_e": {"Ti82": 1.79, "F94": -0.79, "Hf109": 2.4, "H153": -0.03, "sum over the atoms from the gas": 0.07}, "work_function_eV": 4.23, "dipole_e_Å": 0.89}}, "vibrations": {"method": "r²SCAN+rVV10, harmonic, with imaginary wavenumbers written as negative", "moving_atoms": "C12H32HfN4", "zero_point_energy_less_the_reactants_eV": 0.02, "wavenumbers_per_cm": [3105, 3100, 3096, 3095, 3095, 3094, 3094, 3082, 3074, 3072, 3063, 3048, 3022, 3020, 3018, 3012, 2996, 2989, 2980, 2979, 2975, 2964, 2961, 2951, 2934, 2930, 2926, 2918, 2911, 2905, 2894, 2892, 1504, 1504, 1503, 1501, 1499, 1499, 1494, 1493, 1485, 1482, 1480, 1478, 1475, 1472, 1470, 1470, 1467, 1467, 1458, 1453, 1442, 1437, 1434, 1434, 1395, 1386, 1380, 1378, 1375, 1372, 1367, 1365, 1337, 1330, 1328, 1286, 1244, 1230, 1228, 1227, 1181, 1177, 1167, 1154, 1138, 1133, 1131, 1129, 1101, 1099, 1098, 1098, 1082, 1071, 1066, 1064, 1039, 1008, 999, 990, 895, 883, 881, 876, 801, 800, 797, 789, 572, 569, 566, 514, 429, 405, 403, 401, 331, 307, 302, 295, 284, 273, 270, 264, 238, 236, 223, 221, 215, 198, 186, 176, 167, 158, 155, 143, 133, 131, 114, 102, 97, 95, 90, 85, 80, 74, 68, 58, 42, 37, 35, 26, 22, 17, 6]}, "positions_Å": "N66 -8.62 5.98 13.09; N69 -6.04 4.48 13.07; N70 -6.04 7.47 13.09; Ti73 -4.30 7.46 14.17; Ti82 -6.89 5.96 14.17; Ti84 -4.33 4.48 14.16; F90 -7.77 4.48 15.43; F91 -7.77 7.47 15.39; F94 -5.17 5.98 15.41; Hf109 -3.78 7.38 19.56; C110 -0.73 4.73 18.40; C111 -1.23 5.66 19.51; N112 -1.84 6.89 19.04; C113 -0.89 7.77 18.40; H114 -1.54 4.51 17.69; H115 0.10 5.17 17.85; H116 -0.38 3.78 18.82; H117 -0.38 5.89 20.18; H118 -1.95 5.12 20.13; H119 -1.36 8.70 18.09; H120 -0.06 8.03 19.07; H121 -0.45 7.33 17.49; C122 -2.17 6.62 23.16; C123 -3.14 7.54 22.43; N124 -4.04 6.87 21.50; C125 -4.99 5.99 22.14; H126 -1.55 6.08 22.45; H127 -2.70 5.90 23.79; H128 -1.51 7.20 23.82; H129 -3.73 8.11 23.18; H130 -2.57 8.30 21.88; H131 -4.53 5.11 22.60; H132 -5.71 5.63 21.39; H133 -5.56 6.51 22.92; C134 -2.82 11.24 18.50; C135 -3.83 10.12 18.28; N136 -4.18 9.37 19.48; C137 -4.95 10.15 20.43; H138 -1.89 10.84 18.91; H139 -3.20 11.98 19.21; H140 -2.60 11.76 17.57; H141 -4.74 10.53 17.81; H142 -3.42 9.41 17.54; H143 -5.22 9.53 21.28; H144 -5.87 10.54 19.98; H145 -4.39 11.01 20.82; C146 -7.03 7.85 18.45; C147 -6.59 6.40 18.35; N148 -5.19 6.20 18.67; C149 -4.82 4.81 18.51; H150 -8.08 7.94 18.17; H151 -6.43 8.49 17.80; H152 -6.92 8.22 19.48; H153 -6.80 6.02 17.34; H154 -7.21 5.78 19.02; H155 -4.96 4.46 17.48; H156 -5.41 4.15 19.16; H157 -3.76 4.65 18.76"}, "reactions": [{"sort": "a swap of its NEtMe for the face's F", "equation": "F* + Hf(NEtMe)₄ → NEtMe* + HfF(NEtMe)₃", "reacting_bonds": {"where_the_path's_search_began": "in place of a F atom bonded to three Ti", "bonds_to_form": ["Hf109–F86", "N112–Ti74"], "bonds_to_break": ["Hf109–N112"], "bonds_free_to_break_or_stay": ["F86–Ti74", "F86–Ti77", "F86–Ti81"]}, "outcome": "One saddle was found on the path.", "doubts": ["Some of these results are doubtful; see the notes after them."], "values": [{"quantity": "barrier, from the bound molecule to the highest saddle", "eV": {"r²SCAN+rVV10": 1.87, "optB88-vdW": 2.04, "rev-vdW-DF2": 2.14, "RPBE": 3.3}, "agreement": "The slab's 3 methods with dispersion span 0.27 eV, or 14% of r²SCAN+rVV10's value."}, {"quantity": "energy of the highest saddle, from the reactants apart", "eV": {"r²SCAN+rVV10": 0.88, "optB88-vdW": 0.75, "rev-vdW-DF2": 1.31, "RPBE": 3.93}, "agreement": "The slab's 3 methods with dispersion agree on the sign, and span 0.56 eV, or 64% of r²SCAN+rVV10's value. RPBE, without dispersion, has the same sign as r²SCAN+rVV10."}, {"quantity": "reaction energy with all the products on the surface, from the reactants apart", "eV": {"r²SCAN+rVV10": -0.39, "optB88-vdW": -0.63, "rev-vdW-DF2": -0.1, "RPBE": 2.0}, "agreement": "The slab's 3 methods with dispersion agree on the sign, and span 0.53 eV, or 136% of r²SCAN+rVV10's value. RPBE, without dispersion, has the opposite sign to r²SCAN+rVV10."}, {"quantity": "reaction energy with the by-product in the gas, from the reactants apart", "eV": {"r²SCAN+rVV10": 0.41, "optB88-vdW": 0.49, "rev-vdW-DF2": 0.56, "RPBE": 1.15}, "agreement": "The slab's 3 methods with dispersion agree on the sign, and span 0.15 eV, or 37% of r²SCAN+rVV10's value. RPBE, without dispersion, has the same sign as r²SCAN+rVV10."}, {"quantity": "desorption energy of the by-product, which includes the surface's relaxation afterwards, with no barrier searched for", "eV": {"r²SCAN+rVV10": 0.8, "optB88-vdW": 1.12, "rev-vdW-DF2": 0.65, "RPBE": -0.84}, "agreement": "The slab's 3 methods with dispersion agree on the sign, and span 0.47 eV, or 59% of r²SCAN+rVV10's value. RPBE, without dispersion, has the opposite sign to r²SCAN+rVV10."}], "notes": ["Where two minima follow each other on the path, the saddle between them wasn't located. They can differ in conformation or in bonding.", "In optB88-vdW the atoms' moments differ much from r²SCAN+rVV10's in the path's start.", "In rev-vdW-DF2 the atoms' moments differ much from r²SCAN+rVV10's in the path's start.", "In RPBE the atoms' moments differ much from r²SCAN+rVV10's in the path's start."], "states": [{"state": "the path's start", "is": "a minimum", "energy_eV": 0.43, "lengths_Å": {"Hf109–F86": 2.2, "N112–Ti74": 2.42, "Hf109–N112": 2.32, "F86–Ti74": 3.18, "F86–Ti77": 2.0, "F86–Ti81": 3.39}, "bonded_neighbours_Å": {"Ti74": "N61 2.13, N62 2.15, N71 2.26, N112 2.42, F87 2.15, F95 2.16", "Ti77": "F86 2.00, F89 2.20, F85 2.22, N61 2.06, N65 2.09, N64 2.20", "Ti81": "N62 2.02, N65 2.03, N69 2.07, F93 2.13, F90 2.15", "F86": "Ti77 2.00, Hf109 2.20", "Hf109": "N148 2.04, N136 2.06, N124 2.07, N112 2.32, F86 2.20, H117 2.30, C111 2.75", "N112": "C113 1.48, C111 1.49, Hf109 2.32, Ti74 2.42"}, "bader_charges_e": {"Ti74": 1.59, "Ti77": 1.67, "Ti81": 1.61, "F86": -0.77, "Hf109": 2.47, "N112": -1.17, "sum over the atoms from the gas": 0.22}, "moments_muB": {"cell": 0.76, "Ti74": 0.51, "Ti77": 0.22, "Ti81": 0.13, "F86": 0.01, "Hf109": 0.0, "N112": 0.0}, "work_function_eV": 4.11, "dipole_e_Å": 0.94, "other_bonds_since_the_reactants": "Hf109–H117 formed"}, {"state": "the saddle", "is": "a saddle", "energy_eV": 0.88, "lengths_Å": {"Hf109–F86": 2.05, "N112–Ti74": 2.07, "Hf109–N112": 3.29, "F86–Ti74": 3.49, "F86–Ti77": 2.16, "F86–Ti81": 3.68}, "angles_deg": {"N112–Hf109–F86": 54, "Ti74–F86–Hf109": 115, "Ti77–F86–Hf109": 153, "Ti81–F86–Hf109": 144, "Hf109–N112–Ti74": 123, "F86–Ti74–N112": 50}, "imaginary_wavenumber_per_cm": 23, "bonded_neighbours_Å": {"Ti74": "N112 2.07, N62 2.11, N61 2.14, N71 2.30, F95 2.20, F87 2.23", "Ti77": "N61 2.08, N65 2.09, N64 2.17, F86 2.16, F89 2.24, F85 2.25", "Ti81": "N65 2.02, N62 2.03, N69 2.08, F90 2.15, F93 2.16", "F86": "Hf109 2.05, Ti77 2.16", "Hf109": "N124 2.01, N148 2.01, N136 2.05, F86 2.05, C149 2.86", "N112": "C111 1.45, C113 1.47, Ti74 2.07"}, "bader_charges_e": {"Ti74": 1.64, "Ti77": 1.62, "Ti81": 1.6, "F86": -0.78, "Hf109": 2.46, "N112": -1.15}, "moments_muB": {"cell": 0.51, "Ti74": 0.05, "Ti77": 0.42, "Ti81": 0.04, "F86": 0.01, "Hf109": 0.0, "N112": 0.01}, "work_function_eV": 3.28, "dipole_e_Å": 1.37}, {"state": "intermediate 1", "is": "a minimum", "energy_eV": -0.38, "lengths_Å": {"Hf109–F86": 1.94, "N112–Ti74": 2.17, "Hf109–N112": 4.82, "F86–Ti74": 5.37, "F86–Ti77": 3.67, "F86–Ti81": 5.53}, "bonded_neighbours_Å": {"Ti74": "N61 2.05, N62 2.06, N112 2.17, N71 2.23, F95 2.15, F87 2.16", "Ti77": "N61 2.04, N65 2.09, N64 2.21, N112 2.22, F85 2.15, F89 2.15", "Ti81": "N62 2.03, N65 2.03, N69 2.08, H118 2.04, F90 2.17, F93 2.25", "F86": "Hf109 1.94", "Hf109": "F86 1.94, N124 2.01, N136 2.02, N148 2.03, C149 2.84", "N112": "C111 1.47, C113 1.49, Ti74 2.17, Ti77 2.22"}, "bader_charges_e": {"Ti74": 1.69, "Ti77": 1.71, "Ti81": 1.59, "F86": -0.74, "Hf109": 2.47, "N112": -1.23}, "work_function_eV": 3.23, "dipole_e_Å": 1.4, "other_bonds_since_the_reactants": "Ti77–N112 and Ti81–H118 formed"}, {"state": "the path's end", "is": "a minimum", "energy_eV": -0.39, "lengths_Å": {"Hf109–F86": 1.93, "N112–Ti74": 2.17, "Hf109–N112": 4.95, "F86–Ti74": 5.29, "F86–Ti77": 3.55, "F86–Ti81": 5.44}, "bonded_neighbours_Å": {"Ti74": "N61 2.05, N62 2.06, N112 2.17, N71 2.24, F95 2.15, F87 2.16", "Ti77": "N61 2.04, N65 2.08, N64 2.22, N112 2.23, F85 2.15, F89 2.15", "Ti81": "N62 2.03, N65 2.03, N69 2.08, H118 2.05, F90 2.17, F93 2.24", "F86": "Hf109 1.93", "Hf109": "F86 1.93, N136 2.03, N124 2.03, N148 2.03, C149 2.82", "N112": "C111 1.47, C113 1.49, Ti74 2.17, Ti77 2.23"}, "bader_charges_e": {"Ti74": 1.69, "Ti77": 1.7, "Ti81": 1.59, "F86": -0.73, "Hf109": 2.48, "N112": -1.22}, "work_function_eV": 3.34, "dipole_e_Å": 1.34, "other_bonds_since_the_reactants": "Ti77–N112 and Ti81–H118 formed"}, {"state": "the surface after the step", "is": "a minimum", "lengths_Å": {"N112–Ti74": 2.19}, "bonded_neighbours_Å": {"Ti74": "N61 2.04, N62 2.07, N112 2.19, N71 2.23, F95 2.15, F87 2.15", "Ti77": "N61 2.04, N65 2.07, N112 2.22, N64 2.23, F85 2.14, F89 2.15", "Ti81": "H118 2.02, N62 2.03, N65 2.03, N69 2.08, F90 2.18, F93 2.21", "N112": "C111 1.47, C113 1.49, Ti74 2.19, Ti77 2.22"}, "bader_charges_e": {"Ti74": 1.69, "Ti77": 1.69, "Ti81": 1.59, "N112": -1.23}, "work_function_eV": 3.63, "dipole_e_Å": 1.19, "other_bonds_since_the_reactants": "Ti77–N112 and Ti81–H118 formed"}, {"state": "the leaving gas", "is": "a molecule of HfC₉H₂₄N₃F", "lengths_Å": {"Hf109–F86": 1.94}, "bonded_neighbours_Å": {"F86": "Hf109 1.94", "Hf109": "F86 1.94, N124 2.02, N136 2.02, N148 2.03, C125 2.83"}, "bader_charges_e": {"F86": -0.75, "Hf109": 2.47}, "homo_lumo_gap_eV": {"r²SCAN+rVV10": 4.72}}], "vibrations_at_its_top": {"method": "r²SCAN+rVV10, harmonic, with imaginary wavenumbers written as negative", "moving_atoms": "C12H32F2HfN4", "zero_point_energy_less_the_reactants_eV": 0.11, "wavenumbers_per_cm": [3139, 3125, 3116, 3100, 3099, 3098, 3098, 3097, 3093, 3089, 3085, 3058, 3057, 3046, 3043, 3038, 3026, 3019, 3018, 3018, 3016, 2995, 2991, 2959, 2958, 2949, 2946, 2943, 2933, 2919, 2909, 2769, 1520, 1513, 1506, 1499, 1497, 1495, 1493, 1491, 1487, 1485, 1484, 1481, 1475, 1473, 1471, 1470, 1466, 1463, 1448, 1446, 1443, 1441, 1436, 1431, 1398, 1385, 1381, 1379, 1378, 1371, 1369, 1364, 1334, 1331, 1297, 1290, 1252, 1230, 1228, 1200, 1162, 1161, 1156, 1137, 1135, 1127, 1124, 1111, 1101, 1098, 1094, 1083, 1080, 1067, 1065, 1037, 1027, 1003, 991, 963, 903, 891, 888, 874, 806, 803, 790, 790, 576, 570, 540, 513, 468, 451, 436, 427, 422, 391, 373, 337, 323, 319, 315, 308, 304, 299, 288, 280, 276, 265, 254, 248, 247, 243, 241, 227, 226, 204, 189, 187, 178, 173, 161, 155, 147, 139, 136, 122, 106, 97, 91, 87, 78, 70, 59, 52, 43, 41, 20, 15, -33]}, "positions_Å": {"the saddle": "N61 1.73 0.03 13.19; N62 1.71 2.97 13.16; N64 4.29 -1.45 13.12; N65 4.31 1.47 13.12; N69 4.29 4.45 13.07; N71 -0.80 1.50 13.13; Ti74 1.02 1.53 14.54; Ti77 3.42 0.07 14.40; Ti81 3.44 2.93 14.21; F85 2.49 -1.72 15.38; F86 3.49 0.10 16.56; F87 -0.20 3.23 15.31; F89 5.45 -0.01 15.34; F90 2.61 4.55 15.35; F93 5.22 3.01 15.42; F95 -0.11 -0.15 15.39; Hf109 2.86 -0.53 18.40; C110 2.10 3.78 17.96; C111 2.47 2.46 17.27; N112 1.41 1.78 16.55; C113 0.22 1.78 17.42; H114 1.49 4.42 17.33; H115 1.55 3.60 18.89; H116 3.02 4.32 18.21; H117 2.87 1.83 18.10; H118 3.34 2.59 16.63; H119 -0.58 1.17 17.02; H120 0.48 1.40 18.41; H121 -0.19 2.79 17.57; C122 6.89 -0.31 18.32; C123 5.80 -1.37 18.24; N124 4.65 -1.10 19.10; C125 4.96 -1.32 20.50; H126 7.28 -0.20 19.33; H127 6.50 0.66 18.00; H128 7.72 -0.57 17.66; H129 5.45 -1.44 17.21; H130 6.22 -2.36 18.49; H131 5.37 -2.33 20.65; H132 4.07 -1.22 21.11; H133 5.71 -0.61 20.88; C134 0.02 0.77 21.24; C135 1.25 -0.11 21.08; N136 2.24 0.38 20.12; C137 2.98 1.51 20.65; H138 -0.55 0.82 20.31; H139 0.29 1.79 21.53; H140 -0.63 0.38 22.02; H141 1.74 -0.23 22.06; H142 0.94 -1.11 20.77; H143 3.83 1.76 20.01; H144 3.39 1.28 21.65; H145 2.37 2.42 20.76; C146 3.23 -4.08 18.48; C147 1.80 -3.60 18.43; N148 1.67 -2.15 18.37; C149 0.27 -1.76 18.31; H150 3.25 -5.17 18.48; H151 3.74 -3.72 19.38; H152 3.79 -3.74 17.61; H153 1.25 -3.97 19.32; H154 1.29 -4.04 17.56; H155 -0.28 -2.07 19.21; H156 -0.24 -2.18 17.43; H157 0.16 -0.67 18.25", "the surface after the step": "N61 1.72 0.00 13.12; N62 1.72 2.98 13.10; N64 4.29 -1.47 13.11; N65 4.31 1.48 13.11; N69 4.30 4.46 13.08; N71 -0.83 1.49 13.11; Ti74 1.03 1.48 14.34; Ti77 3.35 0.13 14.34; Ti81 3.42 2.94 14.20; F85 2.63 -1.62 15.34; F87 -0.04 3.02 15.41; F89 5.20 0.00 15.43; F90 2.58 4.58 15.38; F93 5.30 3.03 15.37; F95 -0.13 -0.04 15.33; C110 2.18 2.82 17.86; C111 2.99 2.02 16.84; N112 2.27 0.99 16.07; C113 1.73 0.10 17.14; H114 1.24 3.18 17.42; H115 1.95 2.24 18.75; H116 2.76 3.69 18.17; H117 3.85 1.55 17.35; H118 3.46 2.78 16.22; H119 1.33 -0.83 16.78; H120 2.54 -0.14 17.84; H121 0.94 0.61 17.69"}, "notes_on_the_results": {"doubts": ["The path's start lies 0.43 eV above the reactants apart. No path up to it was converged, so a higher saddle may lie there.", "In the saddle the molecule comes within 2.2 Å of its periodic image, so the values are those of a crowded layer.", "The single point of the path's start has a force of 0.25 eV/Å, where the run that made its structure had 0.02. That run had no spin, and the single point has moments.", "The single point of the saddle has a force of 0.19 eV/Å, where the run that made its structure had 0.01. That run had no spin, and the single point has moments."]}}], "rates": {"about": "Rates are by transition-state theory, from each named method's energies on r²SCAN+rVV10's structures, with a value for each temperature. The spread is the range of the methods' logarithms. rev-vdW-DF2 and optB88-vdW are close kin, so their agreement shows little. Gases are ideal, with their translation, rigid rotation, symmetry number and spin. Calculated vibrations are r²SCAN+rVV10's harmonic ones, of the whole molecule and of the surface's light atoms that it engages. A small imaginary one counts as real, and any under 50 cm⁻¹ is raised to that. Every site is taken to cover 0.2 nm², to match the calculated one, to ignore its neighbours and to trap each molecule that strikes it while it's empty. Desorption follows from that by detailed balance. “At once” marks a constant over kT/h, about 10¹³ s⁻¹, where this theory fails and no spread is given. A reaction's rate is how fast an unreacted site is converted for good, if that were its only reaction. A product can fall back until its by-product leaves, or until a further step uses it up, which is assumed to take a second. Only the time that a site spends unreacted is counted, so a rate can exceed that step's. The rate includes the wait for a molecule, so it can't exceed the collisions, and methods that all reach that limit may still differ on the barrier. Tunnelling, other conformers and a weakly bound molecule's free gliding are left out, so the spread isn't the whole error. These are single steps on an ideal face, and not rates of growth.", "celsius": [150, 250, 350, 450], "gas_pressure_Pa": 10, "log10_collisions_with_a_site_per_second": [4.1, 4.1, 4.0, 4.0], "the_whole_molecule": {"vibrations": "calculated", "entropy_of_adsorption_J_per_mol_K_at_250_C_and_1_bar": -221, "desorption": {"log10_prefactor_per_second_at_250_C": 19.4, "arrhenius_activation_energy_eV_at_250_C": {"r²SCAN+rVV10": 0.88, "rev-vdW-DF2": 0.73, "optB88-vdW": 1.18}, "log10_rate_constant_per_second": {"r²SCAN+rVV10": [8.9, 11.0, 12.3, "at once"], "rev-vdW-DF2": [10.7, 12.4, "at once", "at once"], "optB88-vdW": [5.3, 8.0, 9.8, 11.1], "spread": [5.4, 4.4, null, null]}}, "log10_share_of_sites_taken_if_it_did_not_react": {"r²SCAN+rVV10": [-4.8, -6.9, -8.3, -9.2], "rev-vdW-DF2": [-6.6, -8.3, -9.5, -10.3], "optB88-vdW": [-1.2, -3.9, -5.8, -7.1], "spread": [5.4, 4.4, 3.7, 3.2]}}, "reactions": [{"equation": "F* + Hf(NEtMe)₄ → NEtMe* + HfF(NEtMe)₃", "vibrations": "calculated", "over_its_transition_state_from_the_bound_molecule": {"log10_prefactor_per_second_at_250_C": 9.9, "arrhenius_activation_energy_eV_at_250_C": {"r²SCAN+rVV10": 1.9, "rev-vdW-DF2": 2.18, "optB88-vdW": 2.08}, "log10_rate_constant_per_second": {"r²SCAN+rVV10": [-12.8, -8.5, -5.5, -3.4], "rev-vdW-DF2": [-16.1, -11.2, -7.8, -5.4], "optB88-vdW": [-14.9, -10.2, -7.0, -4.7], "spread": [3.3, 2.7, 2.3, 2.0]}}, "log10_reverse_rate_constant_per_second": {"r²SCAN+rVV10": [-4.1, -1.3, 0.7, 2.1], "rev-vdW-DF2": [-5.7, -2.6, -0.4, 1.1], "optB88-vdW": [-5.4, -2.3, -0.2, 1.3], "spread": [1.6, 1.3, 1.1, 1.0]}, "desorption_of_its_by_product": {"log10_prefactor_per_second_at_250_C": 18.2, "arrhenius_activation_energy_eV_at_250_C": {"r²SCAN+rVV10": 0.69, "rev-vdW-DF2": 0.54, "optB88-vdW": 1.0}, "log10_rate_constant_per_second": {"r²SCAN+rVV10": [10.0, 11.6, 12.6, "at once"], "rev-vdW-DF2": [11.8, 13.0, "at once", "at once"], "optB88-vdW": [6.2, 8.5, 10.1, 11.2], "spread": [5.6, 4.5, null, null]}}, "log10_chance_that_a_colliding_molecule_reacts_before_it_leaves": {"r²SCAN+rVV10": [-21.8, -19.4, -17.8, -16.6], "rev-vdW-DF2": [-26.8, -23.5, -21.3, -19.6], "optB88-vdW": [-20.2, -18.2, -16.8, -15.8], "spread": [6.6, 5.3, 4.5, 3.8]}, "log10_rate_per_site_per_second": {"r²SCAN+rVV10": [-17.6, -15.4, -13.8, -12.7], "rev-vdW-DF2": [-22.7, -19.5, -17.3, -15.6], "optB88-vdW": [-16.1, -14.1, -12.8, -11.8], "spread": [6.6, 5.4, 4.5, 3.8]}}]}, "notes_on_the_results": {"doubts": ["The bound molecule comes within 2.5 Å of its periodic image, so its energy includes that contact."]}, "run_times": ["placing of the adsorbate's starts, by geometry alone: 10 s on 4 vCPUs (AMD EPYC).", "relaxations with a learned potential, and not DFT, 2 runs (157 atoms): 2 to 84 s each on one shared H100.", "anneals by molecular dynamics, and relaxations with a learned potential, and not DFT, 2 runs (119 to 157 atoms): 36 to 64 s each on one shared H100.", "search for poses with the learned potential PET-MAD-S 1.6.0 and D3 (157 atoms): 2,305 s on 16 vCPUs (AMD EPYC).", "r²SCAN+rVV10 relaxation, with the learned potential PET-MAD choosing the steps, 11 runs (108 to 157 atoms): 189 to 2,242 s each on 16 vCPUs (AMD EPYC, Intel Xeon).", "r²SCAN+rVV10 single point, with a search for lower electronic states, 9 runs (108 to 157 atoms): 647 to 5,207 s each on 16 vCPUs (AMD EPYC, Intel Xeon).", "r²SCAN+rVV10 relaxation of a molecule in the DFT code, with the learned potential PET-MAD choosing the steps, 2 runs (38 to 49 atoms): 62 to 95 s each on 16 vCPUs (AMD EPYC, Intel Xeon).", "r²SCAN+rVV10 single point of a molecule in the DFT code, with a search for lower electronic states, 2 runs (38 to 49 atoms): 71 to 84 s each on 16 vCPUs (AMD EPYC).", "search for the step's paths with the learned potential PET-MAD and D3(BJ) (157 atoms): 12,318 s on 16 vCPUs (AMD EPYC).", "r²SCAN+rVV10 search for saddles and their ends in the DFT code, with the learned potential PET-MAD choosing the steps (157 atoms): 5,636 s on 32 vCPUs (AMD EPYC).", "rev-vdW-DF2 single point of a molecule in the DFT code, with a search for lower electronic states, 2 runs (38 to 49 atoms): 48 to 97 s each on 16 vCPUs (AMD EPYC, Intel Xeon).", "optB88-vdW single point of a molecule in the DFT code, with a search for lower electronic states, 2 runs (38 to 49 atoms): 98 to 144 s each on 16 vCPUs (Intel Xeon).", "RPBE single point of a molecule in the DFT code, with a search for lower electronic states, 2 runs (38 to 49 atoms): 41 to 43 s each on 16 vCPUs (Intel Xeon).", "rev-vdW-DF2 single point, with a search for lower electronic states, 2 runs (108 to 157 atoms): 464 to 1,092 s each on 16 vCPUs (AMD EPYC, Intel Xeon).", "optB88-vdW single point, with a search for lower electronic states, 2 runs (108 to 157 atoms): 398 to 2,021 s each on 16 vCPUs (AMD EPYC, Intel Xeon).", "RPBE single point, with a search for lower electronic states, 2 runs (108 to 157 atoms): 446 to 607 s each on 16 vCPUs (AMD EPYC).", "rev-vdW-DF2 single points on 5 structures in the DFT code, with a search for lower electronic states (157 atoms): 1,690 s on 32 vCPUs (AMD EPYC).", "optB88-vdW single points on 5 structures in the DFT code, with a search for lower electronic states (157 atoms): 3,199 s on 32 vCPUs (Intel Xeon).", "RPBE single points on 5 structures in the DFT code, with a search for lower electronic states (157 atoms): 1,510 s on 32 vCPUs (AMD EPYC).", "r²SCAN+rVV10 force constants by finite differences in the DFT code, 20 runs (38 to 157 atoms): 1,466 to 14,541 s each on 16 vCPUs (AMD EPYC, Intel Xeon)."]}